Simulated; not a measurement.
{"formula": "Ca6In2NF", "space_group": "Fm-3m", "property": "optical response and colour of a metal", "method": {"name": "r²SCAN", "program": "dft", "known_error": "In our tests on 21 metals, its reflectance near 633 nm missed the measured one by 4 percentage points in the median, but by 19 to 28 in copper, TiN and AuAl₂, and in an earlier test by 38 in VN."}, "notes": ["The spectrum is that of independent particles, without local fields or spin–orbit coupling. The free electrons' damping isn't calculated, but taken as 0.1 eV. The transitions between bands are smeared by 0.1 eV, and their lifetimes, which would smooth peaks and dips, are left out.", "A reflectance is a flat surface's at normal incidence, and the colour is that of its mirror reflection in daylight. They and ε are means over polarisations. The film is free-standing and has that mean ε, and the sunlight is AM1.5G. The sphere is far smaller than the wavelength, and a value for a range is a mean over photon energy.", "These are the figures of the magnetic order that is given, and can change much with that order. The plasma energy and colour can be far off if the moments are false.", "The lowest plasmon is taken as the first energy at which ε₁ rises through zero with an ε₂ under 2, or under 5 if that zero is sharp. The strongest peak of energy loss can lie far higher.", "The remaining notes are on the crystal's structure and ground state.", "r²SCAN can give a metal moments that are too large, or that the real one lacks, and can choose the wrong order."], "caution": "The crystal's structure or ground state is in some doubt; see the notes after the results.", "structure": {"cell": {"a": 9.885}, "sites": [["Ca", "24e", 0.2402, 0, 0], ["In", "8c", 0.25, 0.25, 0.25], ["N", "4a", 0, 0, 0], ["F", "4b", 0.5, 0.5, 0.5]], "relaxed_in": "r²SCAN", "starting_structure": "a calculated one from the Materials Project"}, "values": {"unscreened_plasma_energy_of_free_electrons_eV": 3.66, "lowest_plasmon_eV": 1.25, "interband_onset_eV": null, "width_of_clear_window_above_plasmon_eV": 0.03, "reflectance_percent": {"450 nm": 40, "550 nm": 27, "633 nm": 29, "650 nm": 28}, "permittivity_at_633_nm": {"ε1": 6.5, "ε2": 6.4}, "interband_ε2": {"0.5 eV": 2.5, "0.75 eV": 1.1, "1 eV": 0.78, "1.25 eV": 0.95, "1.5 eV": 2.0, "2 eV": 6.4, "3 eV": 13, "5 eV": 5.3}, "colour_CIELAB": {"L*": 61, "a*": 4, "b*": -14, "C*": 15}, "sunlight_absorbed_by_an_opaque_piece_percent": 60, "daylight_through_a_10_nm_film_percent": 52, "absorption_of_a_small_sphere_in_water_um2_per_um3": {"400 to 700 nm": 12, "700 to 1350 nm": 16}, "mean_interband_ε2_from_800_to_2500_nm": 1.2}, "ground_state": {"method": "r²SCAN", "program": "dft", "energy_above_hull_meV_per_atom": 0, "magnetic_order": "ferromagnetic", "kind_of_order_is_decided_in_this_method": false}, "notes_on_the_results": {"notes": ["With the transitions between bands, the lowest plasmon lies at 1.25 eV, where the mean ε₁ rises through zero and ε₂, with the free electrons' part, is 1.6.", "Up to 8 eV, the mean ε₂ of the transitions between bands has a local peak of 14 at 3.1 eV. It is already over 1 at 0.3 eV, the lowest energy that is looked at, so no onset is given. But it falls under 1 higher up. Counting only energies below 5 eV, it stays there longest from 0.81 eV, and that stretch ends at 1.27 eV. It stays under 1 from the plasmon up to 1.27 eV, which is a clear window of 0.03 eV, less than the transitions are smeared by.", "Between 0.5 and 5 eV, a small sphere of it in water absorbs with its most prominent peak at 1.10 eV, where its cross-section for each volume is 66 μm² per μm³ and ε is −3.4 + 1.8i. The sphere's plasmon needs ε₁ near −3.5 and a small ε₂.", "The remaining notes are on the crystal's structure and ground state.", "The magnetic order is undecided, since a rougher run with opposed spins, which are slight within the atomic spheres, ended near or below parallel spins and wasn't followed up."]}, "run_times": {"this_property": ["r²SCAN single point with independent-particle optics (10 atoms, 7×7×7 k-mesh, 148 bands, k·p interpolation between the k-points, spin-polarised): 99 s on 4 vCPUs (AMD EPYC)."]}}